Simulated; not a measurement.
{"film": "hydrogenated amorphous silicon carbide (SiC:H) with 42% H", "guest": "Ga", "charge": "0", "method": "Plane-wave PAW DFT in our DFT code, at Γ, in fixed periodic cells with one added atom of the guest. Many starts were proposed by a learned potential, and r²SCAN found every structure here, with a cutoff of 330 eV, coarse grids and a held total spin. Energies are single points at those structures, with a free spin and the program's search for lower electronic states, in r²SCAN, r²SCAN+rVV10 and PBEsol at 570 eV, and in HSE06 and DD-PBE0 at 510 eV. (The cutoffs are smooth, and the program's warnings quote their upper ends, 10% higher.) Another method may prefer another site, spin or path than r²SCAN's. DD-PBE0 is PBE0 with 1/ε∞ of exact exchange, here 0.24. A full shell with a wide gap was tested for a magnetic state only in r²SCAN. There is no spin–orbit coupling, and no thermal or zero-point term. A cell's highest filled and lowest empty Kohn–Sham levels are given where they lie at the guest, shifted for its images, which can put them outside the gap.", "cells": "The film is modelled by 5 periodic cells, with no surface, which were chosen from 12 for a low energy and a wide gap. Each was built from chosen groups, with no dangling bond, by Wooten, Winer and Weaire's bond switching on our own rough springs, at a chosen 1.95 g/cm³, so its chemistry is assumed, and a deposited film has more defects. The learned potential PET-MAD-S 1.6 then relaxed each, with or without a brief anneal, and kept whichever of 70 or more local disturbances lowered it, and r²SCAN+rVV10 relaxed it to zero stress. This record uses 3 of them.", "check_against_measurements": "This film and charge haven't been checked. In the method's main check, which it missed, singly charged ions' barriers in SiO₂ and As₂Se₃ were about a quarter too low. Six looser comparisons were from 56% too low to 31% too high, and four disputed or doubtful measurements were missed by factors of 2 to 9.", "known_errors": "Cells' barriers scatter by a median 21% of their mean. A missed chain leaves a barrier too high, and a missed site too low. Searched twice as hard from another seed, 11 barriers under 2.8 eV moved by a mean of 7% (37% at worst). Higher ones are usually too high: 11 moved by a mean of 12% (39% at worst), mostly downwards. The RPA, at r²SCAN's structures, differed from 113 full shells' barriers by a mean of 4%, and VASP's r²SCAN from 14 barriers by 1%. In cells four times as large, 9 barriers at charge +1 moved by a mean of 1.4%, and 3 other saddles weren't found again. Real films have rarer and deeper traps, and other defects, than a few small cells do.", "film_alone": {"atoms_in_a_cell": {"Si": 40, "C": 44, "H": 60}, "density_g_per_cm3": 1.98, "r²SCAN_permittivity_at_Γ_as_a_median_of_three_cells": {"static": 5.76, "optical": 4.25}, "gap_at_Γ_eV": {"r²SCAN": 3.09, "r²SCAN+rVV10": 3.06, "PBEsol": 2.67, "HSE06": 3.7, "DD-PBE0": 4.37}}, "definitions": "A cell's barrier is the highest top on the lowest chain of hops found that takes the guest from its lowest site to a site at least 10 Å away, and counts from the lowest site. The search, in r²SCAN, pulled the guest from the low sites in many directions, ran elastic bands between some of them, converged the saddles that mattered, and relaxed to both sides of each. The other methods were run only at the first site and r²SCAN's one or two highest tops, so they can miss their own highest. It's that atom's own barrier, with no field and no other defect. The charge is the whole cell's, and the barrier has no correction for its images. The film's strain energy is that of its atoms as they stand, with the guest taken away, over the untouched film. Its lasting change compares the last site with the first, each emptied and relaxed. Two of the film's atoms count as bonded up to 0.33 Å over their covalent radii's sum, unless both are Si, Ge, B or P and they share two or more N, O or C neighbours. A bond is listed as broken or made only if their distance also changes by over 0.5 Å, and a metal's contacts with metals, Si or Ge aren't listed.", "this_charge's_mean_energy_over_the_stablest_at_mid-gap_eV": {"r²SCAN": 0.0, "HSE06": 0.0}, "mean_barrier_eV": {"r²SCAN": 2.11, "r²SCAN+rVV10": 2.08, "PBEsol": 1.95, "HSE06": 2.15, "DD-PBE0": 2.14}, "methods_spread_percent_of_r²SCAN's": 9, "methods_agree_on_the_cells'_order": true, "rates": {"about": "log₁₀ of the rate a second of such a move, from each method's mean barrier, with an assumed prefactor of 10¹³ a second, no field, and the film and the charge unchanged. An error of 0.2 eV is 1.5 powers of ten at 400 °C.", "100 °C": {"r²SCAN": -15.5, "r²SCAN+rVV10": -15.1, "PBEsol": -13.3, "HSE06": -16.0, "DD-PBE0": -15.9, "r²SCAN's_slowest_and_fastest_cells": [-18.3, -9.9]}, "400 °C": {"r²SCAN": -2.8, "r²SCAN+rVV10": -2.6, "PBEsol": -1.6, "HSE06": -3.1, "DD-PBE0": -3.0, "r²SCAN's_slowest_and_fastest_cells": [-4.3, 0.3]}}, "by_cell": {"cell 1": {"search": "5 paths that a learned potential proposed, 135 pulls (8 of them drawing together atoms of the film that had lost a bond) and 28 bands met 59 sites and 15 converged saddles, in 7,397 force calls, until nothing was left to try.", "barrier_eV": {"r²SCAN": 1.69, "r²SCAN+rVV10": 1.67, "PBEsol": 1.8, "HSE06": 1.78, "DD-PBE0": 1.76, "r²SCAN in VASP 6.6.1": 1.68}, "r²SCAN": {"lowest_site": {"film's_bonds_changed": {"broken": {"C–H": 1}}, "neighbours_Å": "H 1.56, H 1.91, C 1.99", "cell's_moment_μB": 1.0, "guest's_Hirshfeld_moment_μB": 0.36, "film's_strain_energy_eV": 4.45, "atoms_within_3.6_Å_of_the_guest_xyz": "H 0.93 0.38 1.20; H 1.46 -0.02 -1.24; C -0.58 -1.90 -0.08; H 0.38 2.19 -0.27; Si 0.67 0.55 -2.45; H 2.63 1.09 0.23; H 0.19 -1.09 2.72; Si -1.65 -1.99 1.42; H -1.89 2.37 -0.09; Si 0.91 -2.98 -0.25; Si -3.02 0.30 -0.87; C -2.98 -0.64 0.86; H 1.94 -1.87 1.67; C -2.25 2.02 -1.06; Si -1.92 -2.27 -1.35; H 2.16 -1.63 -1.95; Si -0.97 2.36 -2.36; C -0.76 -1.53 3.07"}, "highest_top": {"distance_from_the_lowest_site_Å": 1.4, "film's_bonds_changed_since_then": "none", "neighbours_Å": "H 1.65, H 2.13", "cell's_moment_μB": 1.0, "guest's_Hirshfeld_moment_μB": 0.04, "highest_filled_level": {"over_the_film's_valence_edge_eV": 0.34, "share_on_the_guest": 0.36}, "lowest_empty_level": {"over_the_film's_valence_edge_eV": 1.04, "share_on_the_guest": 0.06}, "film's_strain_energy_eV": 4.22, "atoms_within_3.6_Å_of_the_guest_xyz": "H 1.37 -0.90 -0.21; H 0.42 1.46 -1.49; H 0.22 -1.92 1.52; H 0.93 -0.73 -2.30; H -1.90 1.57 -1.31; H 2.62 0.30 -1.09; C -0.78 -2.26 1.84; C -0.65 -2.72 -1.30; Si -1.69 -2.68 0.20; H 2.74 -1.02 1.27; H 0.22 3.21 0.66; H -1.33 3.03 -0.06; H 2.01 -2.61 0.42; C -3.03 -1.38 -0.38; C -2.26 1.24 -2.29; Si 0.43 2.93 -1.81; C -2.52 0.21 2.40; H 1.93 1.89 2.20; Si -1.28 -0.94 3.15; H 0.13 2.20 2.76; H 3.18 1.64 -0.07"}, "hops": [{"top_eV": 1.69, "neighbours_at_the_top_Å": "H 1.65, H 2.13", "next_site_eV": 0.29, "neighbours_there_Å": "H 1.99", "guest_moves_Å": 2.0, "film's_largest_move_Å": 2.2}, {"top_eV": 1.5, "neighbours_at_the_top_Å": "H 1.81, H 2.09, Si 2.88", "next_site_eV": 0.24, "neighbours_there_Å": "H 2.12", "guest_moves_Å": 9.2, "film's_largest_move_Å": 0.4, "lesser_sites_passed": 3}], "film's_bonds_changed_at_the_end": {"made": {"C–H": 1}}, "lasting_change_in_the_film_eV": 0.0}}, "cell 2": {"search": "147 pulls and 17 bands met 58 sites and 9 converged saddles, in 5,527 force calls, of which the last 3,596 gained little or nothing.", "barrier_eV": {"r²SCAN+rVV10": 2.28, "PBEsol": 2.04}, "r²SCAN": {"lowest_site": {"film's_bonds_changed": {"broken": {"Si–Si": 1, "Si–C": 1}}, "neighbours_Å": "C 1.94, Si 2.35, Si 2.39, Si 2.54", "cell's_moment_μB": 1.0, "guest's_Hirshfeld_moment_μB": 0.18, "film's_strain_energy_eV": 4.19, "atoms_within_3.6_Å_of_the_guest_xyz": "C -0.98 0.87 -1.44; Si 0.78 -1.71 1.41; Si -0.29 1.80 1.55; H -0.34 1.59 -1.93; Si -2.06 -1.15 0.94; H 0.47 -2.44 -0.80; H 2.21 0.77 -1.25; Si -2.36 1.68 -0.39; H 1.96 2.32 -0.55; C -0.94 -2.42 1.69; H 2.93 0.57 1.15; Si -1.85 -0.03 -2.72; C 1.50 -0.87 2.88; H 3.16 -0.47 -1.09; C -1.44 3.00 0.60; C 2.66 1.76 -1.19; H 0.32 3.10 -1.41; H 1.74 -2.79 1.03; Si 2.38 0.72 2.52; C -0.04 -3.39 -1.02"}, "highest_top": {"distance_from_the_lowest_site_Å": 2.3, "film's_bonds_changed_since_then": {"made": {"Si–Si": 1}}, "neighbours_Å": "none (the nearest is H at 2.17)", "cell's_moment_μB": 1.0, "guest's_Hirshfeld_moment_μB": 0.1, "film's_strain_energy_eV": 1.21, "atoms_within_3.6_Å_of_the_guest_xyz": "H -1.08 1.34 1.33; H -0.85 -0.78 -1.90; H 1.36 1.32 1.19; H 0.35 -0.52 2.28; C -1.97 0.76 1.06; H -0.06 -2.16 1.29; C -1.84 -1.04 -1.52; H 2.44 0.09 0.93; Si -2.68 0.37 -0.58; H 0.40 2.50 -1.32; C 1.86 2.28 1.03; H 2.59 -1.63 0.70; C -0.77 -2.95 1.04; Si -1.81 -2.66 -0.51; H -0.69 3.19 0.50; C 3.15 -0.70 0.77; H 0.28 -1.93 -2.79; H -0.85 1.50 -2.95; Si 1.61 3.10 -0.69; Si -0.47 -0.34 3.52; H 1.24 2.97 1.62"}, "hops": [{"top_eV": 2.28, "neighbours_at_the_top_Å": "C 2.00", "next_site_eV": 1.92, "neighbours_there_Å": "H 2.05, C 2.07", "guest_moves_Å": 2.0, "film's_largest_move_Å": 2.1}, {"neighbours_at_the_top_Å": "none (the nearest is H at 2.17)", "next_site_eV": 1.4, "neighbours_there_Å": "none (the nearest is H at 2.38)", "guest_moves_Å": 2.1, "film's_largest_move_Å": 1.7, "lesser_sites_passed": 1}, {"top_eV": 2.17, "neighbours_at_the_top_Å": "H 1.78", "next_site_eV": 1.93, "neighbours_there_Å": "H 1.80", "guest_moves_Å": 2.7, "film's_largest_move_Å": 1.2, "lesser_sites_passed": 2}, {"top_eV": 2.28, "neighbours_at_the_top_Å": "H 2.05", "next_site_eV": 1.44, "neighbours_there_Å": "H 2.10, Si 2.92", "guest_moves_Å": 5.1, "film's_largest_move_Å": 1.8, "lesser_sites_passed": 1}], "film's_bonds_changed_at_the_end": {"made": {"Si–C": 1}}, "lasting_change_in_the_film_eV": 0.0}}, "cell 3": {"search": "153 pulls and 21 bands met 58 sites and 12 converged saddles, in 7,917 force calls, of which the last 4,144 gained little or nothing.", "barrier_eV": {"r²SCAN+rVV10": 2.3, "PBEsol": 2.01, "HSE06": 2.35, "DD-PBE0": 2.35}, "r²SCAN": {"lowest_site": {"film's_bonds_changed": {"broken": {"Si–C": 2}}, "neighbours_Å": "C 1.98, C 1.99, Si 2.35", "cell's_moment_μB": 1.0, "guest's_Hirshfeld_moment_μB": 0.19, "highest_filled_level": {"over_the_film's_valence_edge_eV": 0.17, "share_on_the_guest": 0.13}, "lowest_empty_level": {"over_the_film's_valence_edge_eV": 1.3, "share_on_the_guest": 0.2}, "film's_strain_energy_eV": 4.23, "atoms_within_3.6_Å_of_the_guest_xyz": "C -1.92 -0.34 -0.32; C 1.08 0.00 1.67; Si 0.86 2.08 -0.68; Si -1.41 -2.06 -0.45; Si 2.67 0.24 0.76; H -0.16 -0.25 -2.79; H 2.75 -0.87 -0.22; Si -2.79 0.19 1.21; Si 1.05 1.79 2.26; Si -2.36 0.45 -1.93; H 1.28 -2.84 0.13; C 0.27 3.04 0.95; C 2.65 1.82 -0.23; C -0.92 0.46 -3.13; C -2.09 -0.65 2.79; H -1.62 -2.62 -1.79; Si 1.32 -1.12 3.13"}, "highest_top": {"distance_from_the_lowest_site_Å": 1.0, "film's_bonds_changed_since_then": "none", "neighbours_Å": "C 2.03, Si 2.23, Si 2.41", "cell's_moment_μB": 1.0, "guest's_Hirshfeld_moment_μB": 0.41, "highest_filled_level": {"over_the_film's_valence_edge_eV": 0.84, "share_on_the_guest": 0.33}, "lowest_empty_level": {"over_the_film's_valence_edge_eV": 2.01, "share_on_the_guest": 0.31}, "film's_strain_energy_eV": 3.74, "atoms_within_3.6_Å_of_the_guest_xyz": "C -1.83 -0.56 0.69; Si 0.77 2.07 0.31; Si -0.79 -1.90 1.26; H -0.54 -0.59 -2.30; C -1.17 0.31 -2.20; H 0.08 -2.56 0.26; Si -2.53 0.10 -0.88; C 0.83 -0.39 2.52; H 2.67 -1.11 0.67; Si 2.48 -0.05 1.68; C 2.51 1.61 0.77; H -2.01 2.36 -0.66; C 0.94 2.77 -1.45; Si -0.11 1.82 -2.76; H 3.06 -0.44 -1.25; C 0.15 2.88 1.96; H 1.69 -2.81 1.23; H 1.74 0.24 -3.07; Si -2.79 0.00 2.17; Si 0.84 1.45 3.16; C -3.00 1.88 -0.54; H -1.80 0.23 -3.10"}, "hops": [{"neighbours_at_the_top_Å": "C 2.03, Si 2.23, Si 2.41", "next_site_eV": 0.87, "neighbours_there_Å": "none (the nearest is H at 2.20)", "guest_moves_Å": 5.7, "film's_largest_move_Å": 3.1, "lesser_sites_passed": 3}, {"top_eV": 1.14, "neighbours_at_the_top_Å": "none (the nearest is H at 2.29)", "next_site_eV": 0.66, "neighbours_there_Å": "H 2.00", "guest_moves_Å": 5.5, "film's_largest_move_Å": 0.7, "lesser_sites_passed": 1}], "film's_bonds_changed_at_the_end": {"made": {"Si–C": 2}}, "lasting_change_in_the_film_eV": 0.0}}}, "doubts": ["Some of these results are doubtful; see the notes after them."], "notes_on_the_results": {"doubts": ["At the highest top in cell 2, in r²SCAN, r²SCAN+rVV10, PBEsol and HSE06, an electron lies in the film, away from the guest.", "At the highest top in cell 2, in DD-PBE0, much of the spin lies in the film, away from the guest."]}, "run_times": ["further relaxations at one charge, in r²SCAN at the searches' cutoff, in our DFT code, 3 runs (145 atoms): 1,405 to 3,872 s each on 16 vCPUs (AMD EPYC 9755, Intel Xeon, Intel Xeon 6975P-C).", "a stretch of the search for hops, in r²SCAN at the searches' cutoff, in our DFT code, 7 runs (145 atoms): 856 to 8,364 s each on 16 vCPUs (Intel Xeon).", "searches for saddles and their ends with a learned potential, and not DFT, 2 runs (145 atoms): 375 to 398 s each on one shared H100.", "saddles from proposed paths, in r²SCAN at the searches' cutoff, in our DFT code (145 atoms): 2,344 s on 16 vCPUs (Intel Xeon).", "a stretch of the search for hops, in r²SCAN at the searches' cutoff, in our DFT code, 2 runs (145 atoms): 799 to 859 s each on one H100.", "bands that could complete a lower chain, in r²SCAN at the searches' cutoff, in our DFT code, 2 runs (145 atoms): 63 to 133 s each on one H100.", "single points in r²SCAN, with the search for lower states, in our DFT code, 7 runs (144 to 145 atoms): 212 to 1,105 s each on 8 vCPUs (AMD EPYC, Intel Xeon).", "single points in r²SCAN, then r²SCAN+rVV10, then PBEsol, with the search for lower states, in our DFT code, 8 runs (145 atoms): 217 to 549 s each on 8 vCPUs (Intel Xeon).", "single points in HSE06, then DD-PBE0, with the search for lower states, in our DFT code, 6 runs (145 atoms): 21 to 40 s each on one H100.", "relaxations of the film with the guest taken out, in r²SCAN at the searches' cutoff, in our DFT code, 3 runs (144 atoms): 537 to 696 s each on 4 vCPUs (Intel Xeon).", "single points in HSE06, then DD-PBE0, with the search for lower states, in our DFT code, 2 runs (145 atoms): 192 to 903 s each on 16 vCPUs (AMD EPYC, Intel Xeon)."]}